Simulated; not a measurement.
{"formula": "KNbO3", "space_group": "Pm-3m", "property": "relaxed structure and ground state", "method": {"name": "vdW-DF-cx", "program": "VASP 6.6.1", "in_general": "The crystal is relaxed with density functional theory in VASP, a plane-wave PAW code, using vdW-DF-cx, a nonlocal van der Waals functional, with spin. DFT starts from a learned potential's guess (PET-MAD or PET-OMat) where that lies near the starting structure, and from the starting structure too where the guess goes far. A few collinear magnetic orders are tried wherever a moment survives, and the relaxation keeps the starting symmetry unless such an order lowers it. All this is at 0 K, for perfectly ordered crystals, without zero-point energy, spin–orbit coupling or a Hubbard U. VASP gives the energies, forces and stresses, and our own optimiser moves the atoms and the cell, with the stress corrected for the finite cutoff."}, "values": {"volume_Å3_per_atom": 12.76, "density_g_per_cm3": 4.69, "formation_energy_eV_per_atom": -2.656, "band_gap_eV": 1.54, "least_direct_gap_eV": 2.19, "magnetic_order": "none"}, "structure": {"cell": {"a": 3.996}, "sites": [["K", "1a", 0, 0, 0], ["Nb", "1b", 0.5, 0.5, 0.5], ["O", "3c", 0, 0.5, 0.5]], "relaxed_in": "vdW-DF-cx", "starting_structure": "a calculated one from the Materials Project", "before_relaxation": {"space_group": "Pm-3m", "cell": {"a": 4.09}, "sites": [["K", "1a", 0, 0, 0], ["Nb", "1b", 0.5, 0.5, 0.5], ["O", "3c", 0, 0.5, 0.5]]}}, "measured": ["Measured at an unlisted temperature, in space group Amm2: a = 3.971 Å, b = 5.697 Å and c = 5.720 Å (Katz and Megaw, Acta Crystallographica, 1967; COD 2310011). The relaxed volume is 1.4% smaller. The relaxed crystal is more symmetric than the measured one: its cell's shape differs by strains of up to 1.1%, and its atoms are displaced by up to 0.12 Å."], "notes_on_the_results": {"notes": ["Relaxed KNbO₃: space group Pm-3m, 5 atoms in the primitive cell, 12.76 Å³ per atom, 4.69 g/cm³", "Neighbours: K has 12 O at 2.83 Å [KO₁₂ cuboctahedron]. Nb has 6 O at 2.00 Å [NbO₆ octahedron]. O has 2 Nb at 2.00 Å (180° apart) and 4 K at 2.83 Å. The shortest K–Nb distance is 3.46 Å, K–K 4.00 Å and Nb–Nb 4.00 Å.", "Formation energy: −2.656 eV per atom, from bcc K (space group Im-3m), bcc Nb (space group Im-3m) and O₂ molecules.", "Magnetism: no moments survive from a start with parallel spins.", "Band gap (vdW-DF-cx): 1.54 eV, indirect, from R to Γ. The least direct gap is 2.19 eV, at Γ."]}, "run_times": {"this_calculation": ["The learned potential PET-MAD, first guess at the structure, which DFT may not use (5 atoms): 11 s on 4 vCPUs (AMD EPYC).", "VASP, vdW-DF-cx single point, 2 runs (5 atoms): 20 s (5×5×5 k-mesh, spin-polarised, light settings) and 29 s (500 k-points) on 16 vCPUs (AMD EPYC).", "The learned potential PET-OMat, finite-difference Hessian to precondition DFT's relaxation (5 atoms): 10 s on 4 vCPUs (AMD EPYC).", "VASP, vdW-DF-cx relaxation (5 atoms, 5×5×5 k-mesh, 3 steps): 29 s on 16 vCPUs (Intel Xeon).", "VASP, vdW-DF-cx single point with band energies (5 atoms, 128 k-points, bands at 49 k-points): 28 s on 16 vCPUs (AMD EPYC).", "Together these used 30 vCPU-minutes."]}}